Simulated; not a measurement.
{"series": "A film of polar (Pca2₁) Hf₀.₅Zr₀.₅O₂ (111), 6 cation planes thick, at the polar bulk's lattice, between two like electrodes, with Nb in place of all the outermost cations and 1/2 O added for each outermost cation at the top face", "what_changes": "both electrodes", "about": "These values are gathered from the members' own records, and the series may have further members that aren't given here. A pair of members is compared in the methods that have both. The methods disagree on it if two put it in opposite orders, each by more than any stated margin, and it's otherwise too close to tell if one is within that margin. Signs are counted likewise. A percentage is null where the mean size is within the margin. Agreement between methods doesn't show that they're right.", "quantities": [{"quantity": "the electron barrier at the top electrode, with the polarisation pointing towards it, with HSE06's band edges, in eV", "methods_and_checks": ["Each is a shorted, periodic stack at 0 K, relaxed in r²SCAN+rVV10 in VASP from one domain, with interfaces that the learned potential PET-MAD proposed. The other methods are single points on that structure. The electrodes are strained onto the film, by amounts and in cells that can differ between members. An alloy is one ordered arrangement. A stack with an electrode of pure Fe, Co or Ni has collinear spin, and any other has no spin, even if it's magnetic. A barrier is the distance from the Fermi level to the film's band edge, extrapolated to its outermost cations along the straight line of the electrostatic potential at its middle's atoms, whose slope is the field. In a polar (001) fluorite that line is fitted with a tail from each face, which falls to 31% a plane, so its field is the one that the middle would have without the faces' distortions. The values with HSE06's edges are r²SCAN+rVV10's, moved by HSE06's shift of the edge in the film's bulk, so for one bulk their changes are r²SCAN+rVV10's own. These ideal interfaces miss our marks against measured ones, which are rough, oxidised and full of defects. Our 52 barriers with HSE06's edges are a mean of 0.6 eV (28%) off, counting three that we couldn't calculate as wholly wrong, and their changes between electrodes 0.47 eV (94%), with 71% of signs right. In GaN the Fermi level always came out too near the valence band, by up to 1.2 eV. In our own tests, HSE06 in the whole stack differed from its edges alone by a mean of 0.15 eV, and by up to 0.7 (25%). An electrode twice as thick moved two stacks' barriers by up to 0.07 eV (3%), and Quantum ESPRESSO matched VASP's PBEsol barriers to a mean of 0.01 eV (under 1%). Faces of nearly the same energy can have very different barriers, and the search can miss a lower one. Between HfO₂, Hf₀.₅Zr₀.₅O₂ and ZrO₂ on one electrode, beyond the usual shift between those films, 30% of the barriers differed by over 0.25 eV (14% of their mean), and the worst by 2.5 eV, which can reverse the change on switching. So such a difference may come from the face that was found, and not from the film or electrode."]}, {"quantity": "the electron barrier at the top electrode, with the polarisation pointing towards it, in eV", "methods_and_checks": ["Each is a shorted, periodic stack at 0 K, relaxed in r²SCAN+rVV10 in VASP from one domain, with interfaces that the learned potential PET-MAD proposed. The other methods are single points on that structure. The electrodes are strained onto the film, by amounts and in cells that can differ between members. An alloy is one ordered arrangement. A stack with an electrode of pure Fe, Co or Ni has collinear spin, and any other has no spin, even if it's magnetic. A barrier is the distance from the Fermi level to the film's band edge, extrapolated to its outermost cations along the straight line of the electrostatic potential at its middle's atoms, whose slope is the field. In a polar (001) fluorite that line is fitted with a tail from each face, which falls to 31% a plane, so its field is the one that the middle would have without the faces' distortions. These ideal interfaces miss our marks against measured ones, which are rough, oxidised and full of defects. Our 52 barriers with HSE06's edges are a mean of 0.6 eV (28%) off, counting three that we couldn't calculate as wholly wrong, and their changes between electrodes 0.47 eV (94%), with 71% of signs right. In GaN the Fermi level always came out too near the valence band, by up to 1.2 eV. In our own tests, HSE06 in the whole stack differed from its edges alone by a mean of 0.15 eV, and by up to 0.7 (25%). An electrode twice as thick moved two stacks' barriers by up to 0.07 eV (3%), and Quantum ESPRESSO matched VASP's PBEsol barriers to a mean of 0.01 eV (under 1%). Faces of nearly the same energy can have very different barriers, and the search can miss a lower one. Between HfO₂, Hf₀.₅Zr₀.₅O₂ and ZrO₂ on one electrode, beyond the usual shift between those films, 30% of the barriers differed by over 0.25 eV (14% of their mean), and the worst by 2.5 eV, which can reverse the change on switching. So such a difference may come from the face that was found, and not from the film or electrode."]}, {"quantity": "the electron barrier at the top electrode, with the polarisation pointing away from it, with HSE06's band edges, in eV"}, {"quantity": "the electron barrier at the top electrode, with the polarisation pointing away from it, in eV"}, {"quantity": "the upward polarisation in the film's middle, as a share of the bulk's at the same strain, after relaxing from the upward state", "methods_and_checks": ["Each is a shorted, periodic stack at 0 K, relaxed in r²SCAN+rVV10 in VASP from one domain, with interfaces that the learned potential PET-MAD proposed. The other methods are single points on that structure. The electrodes are strained onto the film, by amounts and in cells that can differ between members. An alloy is one ordered arrangement. A stack with an electrode of pure Fe, Co or Ni has collinear spin, and any other has no spin, even if it's magnetic. The barriers' changes on switching also miss our mark. Eight are a mean of 0.7 eV (130%) from measured ones, which is worse than guessing no change. SrRuO₃'s screening length on BaTiO₃ is 2.1 and 3.4 times two measured ones. An electrode twice as thick moved two stacks' changes by 0.05 eV (14 and 10%). Faces of nearly the same energy can have very different barriers, and the search can miss a lower one. Between HfO₂, Hf₀.₅Zr₀.₅O₂ and ZrO₂ on one electrode, beyond the usual shift between those films, 30% of the barriers differed by over 0.25 eV (14% of their mean), and the worst by 2.5 eV, which can reverse the change on switching. So such a difference may come from the face that was found, and not from the film or electrode."]}, {"quantity": "the downward polarisation in the film's middle, as a share of the bulk's at the same strain, after relaxing from the downward state", "methods_and_checks": ["Each is a shorted, periodic stack at 0 K, relaxed in r²SCAN+rVV10 in VASP from one domain, with interfaces that the learned potential PET-MAD proposed. The other methods are single points on that structure. The electrodes are strained onto the film, by amounts and in cells that can differ between members. An alloy is one ordered arrangement. A stack with an electrode of pure Fe, Co or Ni has collinear spin, and any other has no spin, even if it's magnetic. The barriers' changes on switching also miss our mark. Eight are a mean of 0.7 eV (130%) from measured ones, which is worse than guessing no change. SrRuO₃'s screening length on BaTiO₃ is 2.1 and 3.4 times two measured ones. An electrode twice as thick moved two stacks' changes by 0.05 eV (14 and 10%). Faces of nearly the same energy can have very different barriers, and the search can miss a lower one. Between HfO₂, Hf₀.₅Zr₀.₅O₂ and ZrO₂ on one electrode, beyond the usual shift between those films, 30% of the barriers differed by over 0.25 eV (14% of their mean), and the worst by 2.5 eV, which can reverse the change on switching. So such a difference may come from the face that was found, and not from the film or electrode."]}, {"quantity": "the top electrode's electron barrier with the polarisation pointing away from it, less that with it pointing towards it, in eV"}, {"quantity": "the top electrode's effective screening length, in Å"}, {"quantity": "the built-in voltage, as the top's electron barrier less the bottom's at no displacement field, in V"}, {"quantity": "the energy polarised upwards less downwards, in J/m²", "methods_and_checks": ["Each is a shorted, periodic stack at 0 K, relaxed in r²SCAN+rVV10 in VASP from one domain, with interfaces that the learned potential PET-MAD proposed. The other methods are single points on that structure. The electrodes are strained onto the film, by amounts and in cells that can differ between members. An alloy is one ordered arrangement. A stack with an electrode of pure Fe, Co or Ni has collinear spin, and any other has no spin, even if it's magnetic. These energies have no measured values to be checked against. Faces of nearly the same energy can have very different barriers, and the search can miss a lower one. Between HfO₂, Hf₀.₅Zr₀.₅O₂ and ZrO₂ on one electrode, beyond the usual shift between those films, 30% of the barriers differed by over 0.25 eV (14% of their mean), and the worst by 2.5 eV, which can reverse the change on switching. So such a difference may come from the face that was found, and not from the film or electrode."]}]}